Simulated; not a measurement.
{"formula": "Mg3Zn2Ga2", "space_group": "Immm", "property": "optical response and colour of a metal", "method": {"name": "r²SCAN", "program": "dft", "known_error": "In our tests on 21 metals, its reflectance near 633 nm missed the measured one by 4 percentage points in the median, but by 19 to 28 in copper, TiN and AuAl₂, and in an earlier test by 38 in VN."}, "notes": ["The spectrum is that of independent particles, without local fields or spin–orbit coupling. The free electrons' damping isn't calculated, but taken as 0.1 eV. The transitions between bands are smeared by 0.1 eV, and their lifetimes, which would smooth peaks and dips, are left out.", "A reflectance is a flat surface's at normal incidence, and the colour is that of its mirror reflection in daylight. They and ε are means over polarisations. The film is free-standing and has that mean ε, and the sunlight is AM1.5G. The sphere is far smaller than the wavelength, and a value for a range is a mean over photon energy.", "The lowest plasmon is taken as the first energy at which ε₁ rises through zero with an ε₂ under 2, or under 5 if that zero is sharp. The strongest peak of energy loss can lie far higher. Over 8 eV ε₁ often grazes zero, so the plasmon can be many eV wide, and another zero could have counted. Its energy hasn't been tested against measurement."], "structure": {"cell": {"a": 3.329, "b": 4.269, "c": 17.752}, "sites": [["Mg", "2a", 0, 0, 0], ["Mg", "4j", 0.5, 0, 0.301], ["Zn", "4i", 0, 0, 0.4318], ["Ga", "4j", 0.5, 0, 0.1432]], "relaxed_in": "r²SCAN", "starting_structure": "a calculated one from the Alexandria database"}, "values": {"unscreened_plasma_energy_of_free_electrons_eV": 7.16, "least_unscreened_plasma_energy_over_polarisations_eV": 5.11, "polarisation_of_plasmon_and_onset": "along a", "lowest_plasmon_eV": 12.7, "interband_onset_eV": null, "reflectance_percent": {"450 nm": 75, "550 nm": 76, "633 nm": 73, "650 nm": 73}, "permittivity_at_633_nm": {"ε1": -2.4, "ε2": 50}, "interband_ε2": {"0.5 eV": 57, "0.75 eV": 24, "1 eV": 16, "1.25 eV": 17, "1.5 eV": 19, "2 eV": 49, "3 eV": 14, "5 eV": 2.4}, "plasmonic_quality_−ε1/ε2_at_633_nm": 0.05, "colour_CIELAB": {"L*": 90, "a*": -2, "b*": 0, "C*": 2}, "sunlight_absorbed_by_an_opaque_piece_percent": 26, "daylight_through_a_10_nm_film_percent": 8, "width_of_hyperbolic_range_eV": 0.28, "absorption_of_a_small_sphere_in_water_um2_per_um3": {"400 to 700 nm": 7.9, "700 to 1350 nm": 3.1}, "mean_interband_ε2_from_800_to_2500_nm": 23}, "ground_state": {"method": "r²SCAN", "program": "dft", "energy_above_hull_meV_per_atom": 43, "magnetic_order": "none"}, "notes_on_the_results": {"notes": ["The free electrons' plasma energy is 7.16 eV (9.2 along a, 6.6 along b and 5.1 along c). The plasmon is given for light polarised along a, where the crystal conducts best. With the transitions between bands, the lowest plasmon lies at 12.70 eV, where that polarisation's ε₁ rises through zero and ε₂, with the free electrons' part, is 0.31.", "Up to 8 eV, the mean ε₂ of the transitions between bands has a local peak of 49 at 2.0 eV. For light polarised along a, the ε₂ of the transitions between bands is already over 1 at 0.3 eV, the lowest energy that is looked at, so no onset is given. A clear window, in which it stays under 1 just above the plasmon, is looked for only where the plasmon lies under 5 eV.", "At 633 nm, by axis, ε is −18 + 11i along a, 17 + 57i along b and −5.7 + 80i along c. Depending on the polarisation, it reflects 80% along a, 66% along b and 74% along c, a contrast of 14 points.", "The absorption of a small sphere of it in water has no strong, clear peak between 0.5 and 5 eV, but rises to 81 μm² per μm³ by 5 eV. The sphere's plasmon needs ε₁ near −3.5 and a small ε₂.", "From 1.32 eV to 1.60 eV the crystal is hyperbolic: ε₁ is negative for one polarisation and positive for another, and in both larger in size than ε₂. The loss matters least at 1.44 eV, where ε is −42 + 14i along a, 9.7 + 20i along b and 31 + 25i along c. Its lower end is set by the positive ε₁, and just beyond it ε is 20 + 20i along c. Its upper end is set by the positive ε₁, and just beyond it ε is 43 + 43i along c."]}, "run_times": {"this_property": ["r²SCAN single point with independent-particle optics (7 atoms, 480 k-points, 240-point k-mesh for the optics, 81 bands, k·p interpolation between the k-points): 51 s on 4 vCPUs (AMD EPYC)."]}}